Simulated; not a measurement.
{"formula": "Ti4AgZn", "space_group": "P4/mmm", "property": "relaxed structure and formation energy", "method": {"name": "r²SCAN", "program": "dft", "known_error": "On alloys and other crystals with few anions or none in our tests, it missed measured formation enthalpies by 0.05 eV per atom and volumes by 1.5% on average. Its competing phases and elements may have used any of our builds. Put on one zero, their energies agreed within 0.13 meV per atom in nine of ten, but about one magnetic run in fifty ended in another state."}, "notes": ["A learned potential took the relaxation's first steps, and DFT finished it. No distortion of lower symmetry was looked for, except any that an order of spins or orbitals brings, so the crystal may be unstable against one.", "The hull is built from a list of measured and predicted phases of these elements, in the same method. Most of those were relaxed by a learned potential and then loosely by DFT, which in a few left the potential's cell as it was.", "In our tests the cohesive energies of 22 transition metals missed by 0.4 eV per atom on average, and a compound carries its elements' errors in proportion.", "The states at the Fermi level are averaged over about 0.1 eV.", "A label such as Ti1 counts that element's sites, in the structure's order.", "The formation energy is relative to ω-Ti (lower in r²SCAN than its usual form), fcc Ag and hcp Zn.", "Our list of phases has no other structure of this formula, so none was compared."], "values": {"formation_energy_eV_per_atom": -0.114, "energy_above_hull_meV_per_atom": 0, "cohesive_energy_eV_per_atom": 3.96, "band_gap_eV": 0.0, "states_at_fermi_level_per_eV_per_atom": 0.62, "unenhanced_sommerfeld_coefficient_mJ_per_K2_per_mol_of_atoms": 1.46, "density_g_per_cm3": 6.09, "volume_Å3_per_atom": 16.58, "magnetic_order": "none", "dimensions_of_bonding": 3, "is_polar": false, "nearest_neighbours_Å": {"Ti–Zn": 2.74, "Ti–Ti": 2.8, "Ti–Ag": 2.9}, "neighbours": {"Ti1": "4 Zn at 2.74 Å and 9 Ti (4 at 2.80, 4 at 2.98 and 1 at 3.50 Å)", "Ti2": "8 Ti (4 at 2.80 and 4 at 2.98 Å) and 4 Ag at 2.90 Å [cuboctahedron]", "Ag": "8 Ti at 2.90 Å and 4 Ag at 2.98 Å [cuboctahedron]", "Zn": "8 Ti at 2.74 Å and 4 Zn at 2.98 Å [cuboctahedron]"}, "lowest_mixture_of_other_formulas": [{"formula": "Ti8AgZn3", "space_group": "P4/mmm", "share_of_atoms": 0.667, "formation_energy_eV_per_atom": -0.147, "structure_is_by_analogy": true}, {"formula": "Ti2Ag", "space_group": "I4/mmm", "share_of_atoms": 0.333, "formation_energy_eV_per_atom": -0.043, "structure_is_from": "the Materials Project"}], "energy_above_that_mixture_meV_per_atom": -2}, "structure": {"cell": {"a": 2.984, "c": 11.172}, "sites": [["Ti", "2g", 0, 0, 0.3435], ["Ti", "2h", 0.5, 0.5, 0.1784], ["Ag", "1a", 0, 0, 0], ["Zn", "1d", 0.5, 0.5, 0.5]], "relaxed_in": "r²SCAN", "before_relaxation": {"source": "a calculated one from the Open Quantum Materials Database", "space_group": "P4/mmm", "cell": {"a": 3.017, "c": 10.919}, "sites": [["Ti", "2g", 0, 0, 0.3425], ["Ti", "2h", 0.5, 0.5, 0.1802], ["Ag", "1a", 0, 0, 0], ["Zn", "1d", 0.5, 0.5, 0.5]]}}, "notes_on_the_results": {"notes": ["The relaxed crystal is itself among the listed phases, one from OQMD.", "No lower state came from starting with parallel or opposed spins."]}, "run_times": {"relaxation_and_ground_state": ["The learned potential PET-MAD, first guess at the structure, which DFT may not use (6 atoms): 14 s on 4 vCPUs (AMD EPYC).", "r²SCAN single point, 13 runs: from 7 s (6 atoms, 324 k-points, light settings) to 22 s (12 atoms, 162 k-points, spin-polarised, light settings) on 4 vCPUs (AMD EPYC), summing to 2.8 min.", "r²SCAN single point (12 atoms, 216 k-points, spin-polarised, light settings): 10 s on 16 vCPUs (AMD EPYC).", "r²SCAN relaxation (6 atoms, 392 k-points, 7 steps): 17 s on 4 vCPUs (AMD EPYC).", "r²SCAN single point with band energies (6 atoms, 484 k-points, bands at 207 k-points): 13 s on 4 vCPUs (AMD EPYC).", "Together these used 17 vCPU-minutes."]}}